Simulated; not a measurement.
{"reaction": "MoMe6 + NH3 → MoMe5(NH2) + CH4", "what": "Exchange of Me in hexamethylmolybdenum with NH3, in the gas", "ligands": {"Me": "methyl", "NH2": "amido"}, "about": "Each species is calculated as one uncharged molecule in vacuum, in its lowest form found, whatever its form in a real solid, liquid or vapour. Molecules are chosen to fill series, and some have never been made.", "series": ["Exchange of X in MoX6 with NH3, in the gas"], "method": {"program": "The DFT code, in Gaussian basis sets, with all electrons and scalar relativity (X2C).", "structures": "Shapes, conformers and spins were searched with the learned potential OrbMol-v2. The lowest few of each spin were then relaxed in PBE0-D3(BJ), which also gave the harmonic vibrations. That used x2c-TZVPPall on C and H, and the energies' basis on other atoms.", "energies": "Single points on those structures, each with a search for lower electronic states, in x2c-TZVPPall (quadruple zeta from K on) with added diffuse functions, and with no counterpoise correction. Open shells are unrestricted, and so is a singlet where that lowers it. Each species has the spin that is lowest in ωB97M-V, which is the main method. ωB97M(2) is a double hybrid.", "CCSD(T)": "On restricted Hartree–Fock orbitals, in x2c-TZVPPall, plus MP2's change on going to x2c-QZVPPall with added diffuse functions. Hf to Hg instead have cc-pwCVTZ-PP and cc-pwCVQZ-PP, with core potentials. The valence is correlated, with any shells just under it, and the rest is frozen. It isn't extrapolated to a complete basis.", "thermal_terms": "An ideal gas at 1 bar, of rigid rotors with PBE0-D3(BJ)'s unscaled harmonic vibrations. The entropy of modes under about 100 cm⁻¹ is damped by Grimme's formula. Only one conformer counts, so entropies and free energies of floppy molecules are rough. All the methods share these terms, and the spin–orbit shift.", "charges_and_bond_orders": "Intrinsic charges and spin populations come from the DFT code's own form of intrinsic atomic orbitals, and bond orders are Wiberg–Mayer indices in similar orbitals.", "spin_orbit_coupling": "Its shift is that of self-consistent two-component PBE0, in a triple-zeta basis with spin–orbit core potentials on heavy atoms. A light degenerate radical has its first-order lowering instead, and a free F, Cl or Br atom has its hydride's shift plus that lowering (an atom's from the DFT code's built-in PBE atom)."}, "check_against_measurements": "This reaction counts as unchecked, as the check had too few cases like it. On 30 measured exchange enthalpies (nearly all the mean, per ligand, of replacing all of a centre's halides, methyls or hydrides with HF or water), ωB97M-V is off by a mean of 5 kJ/mol (11%), and passes the marks that were set beforehand.", "check_of_the_search": "Of 139 random reactions that were searched again, with 2.5 times the effort and other random starts, 0 of 263 species and 2 of 32 saddles came out over 4 kJ/mol lower. The largest fall in a barrier was 41 kJ/mol (13%). The reaction enthalpies moved by a mean of 0.1 kJ/mol (0.04%). That leaves out 1 whose repeat hadn't ended.", "products_less_reactants": {"enthalpy_at_298_K_kJ_per_mol": {"ωB97M-V": -80.0, "PBE0-D3(BJ)": -77.0, "r²SCAN-D4": -80.9, "ωB97M(2)": -81.8, "CCSD(T)": -79.7}, "agreement": "The 5 values agree on its sign. They span 5 kJ/mol, or 6% of ωB97M-V's.", "its_parts_kJ_per_mol": {"ωB97M-V electronic energy": -80.1, "spin–orbit shift": 0.1, "PBE0-D3(BJ) zero-point energy": -0.5, "heating to 298 K": 0.5}, "PBE0-D3(BJ)_entropy_at_298_K_J_per_mol_K": 7, "ωB97M-V_Gibbs_energy_at_1_bar_kJ_per_mol": {"298 K": -82, "500 K": -83, "700 K": -83}, "D3(BJ)_dispersion's_part_of_PBE0's_value_kJ_per_mol": 2.2}, "barrier": {"path": "One step, in the reactant's spin, in which one molecule of the co-reactant binds to the centre, and passes a hydrogen to the leaving ligand's donor atom. No other mechanism was searched, and one may be faster. Any complex of the two reactants isn't calculated here. Where a Lewis acid meets a base such as NH3 or H2O, the barrier from their complex can be higher by 100 kJ/mol or more.", "search": "It's the lowest found in 16 tries with the learned potential OrbMol-v2, refined in PBE0-D3(BJ). Only the potential's own saddle, which lies close by, was followed downhill to both sides.", "check_against_measurements": "This kind of step is unchecked, as the check had no such case. A check on 9 measured activation energies (of β-hydride elimination from alkyls of B, Al and Ga, and of the decay of SiH4, Si2H6 and GeH4) missed its marks, as only 5 gave a saddle in PBE0. With ωB97M-V added for such saddles, 9 of the same cases give one, and ωB97M-V is off by a mean of 10 kJ/mol (6.3%), and most on Si2H6, whose saddle lies under its products. Its changes between like molecules are 83% off, and too few are clear for a verdict.", "from_the_separate_reactants_to_the_saddle_without_tunnelling": {"enthalpy_at_298_K_kJ_per_mol": {"ωB97M-V": 74.6, "PBE0-D3(BJ)": 75.2, "r²SCAN-D4": 67.4, "ωB97M(2)": 73.5, "CCSD(T)": 76.6}, "agreement": "The 5 values agree on its sign. They span 9 kJ/mol, or 12% of ωB97M-V's.", "its_parts_kJ_per_mol": {"ωB97M-V electronic energy": 80.8, "spin–orbit shift": 0.1, "PBE0-D3(BJ) zero-point energy": 0.3, "heating to 298 K": -6.6}, "PBE0-D3(BJ)_entropy_at_298_K_J_per_mol_K": -166, "ωB97M-V_Gibbs_energy_at_1_bar_kJ_per_mol": {"298 K": 124, "500 K": 157, "700 K": 188}, "D3(BJ)_dispersion's_part_of_PBE0's_value_kJ_per_mol": -11.1}, "saddle_in_PBE0-D3(BJ)": {"imaginary_wavenumber_cm⁻¹": 1381, "breaking": [{"bond": "N–H", "length_Å": 1.354, "order": 0.37}, {"bond": "Mo–C", "length_Å": 2.523, "order": 0.33}], "forming": [{"bond": "C–H", "length_Å": 1.34, "order": 0.46}, {"bond": "Mo–N", "length_Å": 2.175, "order": 0.56}], "moving_hydrogen's_intrinsic_charge_e": 0.25, "centre's_intrinsic_charge_e": 1.4, "atoms_Å": "Mo 0.000 0.000 0.000; C -0.130 -0.163 -2.128; H 0.578 0.459 -2.667; H -0.047 -1.199 -2.460; H -1.145 0.193 -2.340; C 2.104 0.030 -0.666; H 2.194 -0.949 -1.144; H 2.816 0.091 0.151; H 2.330 0.799 -1.403; C -1.412 -1.598 -0.271; H -1.785 -1.870 0.722; H -1.001 -2.492 -0.739; H -2.260 -1.253 -0.867; C -1.505 1.116 0.976; H -1.295 2.111 1.359; H -1.823 0.465 1.799; H -2.315 1.159 0.239; C 0.947 -1.525 1.162; H 1.068 -2.421 0.552; H 0.225 -1.747 1.958; H 1.897 -1.252 1.612; C 1.176 1.277 1.831; H 0.678 0.578 2.500; H 0.932 2.278 2.206; H 2.252 1.119 1.884; N 0.373 2.055 -0.608; H 0.881 1.720 0.602; H -0.434 2.657 -0.602; H 0.941 2.208 -1.424"}}, "rates": {"method": "Transition-state theory for this one path, with no tunnelling or recrossing, for a free precursor molecule in 100 Pa of the co-reactant. It's capped where the step or its reverse would outrun the collisions of hard spheres 5 Å across. Where the two bind by over about 90 kJ/mol, most of the precursor can be held as their complex, and reacts more slowly than this. It's the forward rate alone, in the high-pressure limit, so a small molecule at a reactor's pressure can be far slower, and a surface far faster. The rates aren't checked against measurements, and an error of 10 kJ/mol changes one 8-fold at 300 °C. The methods share their entropies, whose error can be tenfold too, and isn't in the spread.", "200 °C": {"log10_of_the_rate_per_s": {"ωB97M-V": -6.8, "PBE0-D3(BJ)": -6.9, "r²SCAN-D4": -6.0, "ωB97M(2)": -6.7, "CCSD(T)": -7.0}, "spread_across_methods_in_powers_of_ten": 1.0, "in_ωB97M-V": {"set_by": "the saddle", "ΔH_kJ_per_mol": 75, "log10_of_the_prefactor_of_exp(−ΔH/RT)_per_s": 1.5}}, "300 °C": {"log10_of_the_rate_per_s": {"ωB97M-V": -5.3, "PBE0-D3(BJ)": -5.3, "r²SCAN-D4": -4.6, "ωB97M(2)": -5.2, "CCSD(T)": -5.4}, "spread_across_methods_in_powers_of_ten": 0.8, "in_ωB97M-V": {"set_by": "the saddle", "ΔH_kJ_per_mol": 76, "log10_of_the_prefactor_of_exp(−ΔH/RT)_per_s": 1.7}}, "400 °C": {"log10_of_the_rate_per_s": {"ωB97M-V": -4.1, "PBE0-D3(BJ)": -4.2, "r²SCAN-D4": -3.6, "ωB97M(2)": -4.0, "CCSD(T)": -4.3}, "spread_across_methods_in_powers_of_ten": 0.7, "in_ωB97M-V": {"set_by": "the saddle", "ΔH_kJ_per_mol": 77, "log10_of_the_prefactor_of_exp(−ΔH/RT)_per_s": 1.8}}}, "species": [{"species": "MoMe6", "name": "hexamethylmolybdenum", "formula": "C6H18Mo", "spin": "singlet", "starts_relaxed": {"by the learned potential": 16, "by DFT, until clearly higher": 1}, "in_PBE0-D3(BJ)": {"bonds_to_the_centre": [{"ligand": "Me", "count": 3, "distances_Å": {"Mo–C": 2.169}, "bond_order": 0.86, "relaxed_force_constant_N_per_m": 176, "ligand's_intrinsic_charge_e": -0.19}, {"ligand": "Me", "count": 3, "distances_Å": {"Mo–C": 2.108}, "bond_order": 0.9, "relaxed_force_constant_N_per_m": 189, "ligand's_intrinsic_charge_e": -0.24}], "angles_degrees": {"C–Mo–C": [75, 76, 97, 128, 134]}, "centre's_charge_e": {"intrinsic": 1.31, "Bader": 1.82}, "dipole_moment_D": 1.35, "highest_filled_level_eV": -6.95, "orbital_gap_eV": 4.88, "zero_point_energy_kJ_per_mol": 570.8, "entropy_at_298_K_J_per_mol_K": 447, "strongest_harmonic_infrared_bands_[cm⁻¹,km/mol]": [[505, 68], [519, 36], [3023, 51], [3116, 69], [3176, 88]], "atoms_Å": "Mo 0.000 0.000 0.000; C -0.612 0.444 -2.033; H -0.240 1.461 -2.200; H -0.090 -0.229 -2.717; H -1.677 0.418 -2.243; C 1.804 0.095 -1.086; H 1.934 -0.817 -1.674; H 2.551 0.095 -0.279; H 1.968 0.961 -1.724; C -1.719 -1.273 -0.366; H -2.054 -1.700 0.582; H -1.314 -2.082 -0.984; H -2.564 -0.824 -0.879; C -1.723 1.302 0.199; H -1.385 2.341 0.220; H -2.125 1.051 1.186; H -2.509 1.194 -0.542; C 0.422 -1.772 1.059; H 0.315 -2.717 0.530; H -0.167 -1.806 1.980; H 1.478 -1.628 1.329; C 0.534 1.354 1.524; H -0.172 1.509 2.338; H 0.800 2.320 1.088; H 1.448 0.891 1.923"}}, {"species": "NH3", "name": "ammonia", "formula": "H3N", "smiles": "N", "spin": "singlet"}, {"species": "MoMe5(NH2)", "name": "amidopentamethylmolybdenum", "formula": "C5H17MoN", "spin": "singlet", "starts_relaxed": {"by the learned potential": 24, "by DFT, until clearly higher": 1}, "in_PBE0-D3(BJ)": {"bonds_to_the_centre": [{"ligand": "Me", "count": 1, "distances_Å": {"Mo–C": 2.117}, "bond_order": 0.86, "relaxed_force_constant_N_per_m": 172, "ligand's_intrinsic_charge_e": -0.26}, {"ligand": "Me", "count": 1, "distances_Å": {"Mo–C": 2.105}, "bond_order": 0.89, "relaxed_force_constant_N_per_m": 189, "ligand's_intrinsic_charge_e": -0.24}, {"ligand": "Me", "count": 1, "distances_Å": {"Mo–C": 2.171}, "bond_order": 0.84, "relaxed_force_constant_N_per_m": 139, "ligand's_intrinsic_charge_e": -0.21}, {"ligand": "Me", "count": 2, "distances_Å": {"Mo–C": 2.189}, "bond_order": 0.85, "relaxed_force_constant_N_per_m": 164, "ligand's_intrinsic_charge_e": -0.18}, {"ligand": "NH2", "count": 1, "distances_Å": {"Mo–N": 1.929}, "bond_order": 1.02, "relaxed_force_constant_N_per_m": 332, "ligand's_intrinsic_charge_e": -0.25}], "angles_degrees": {"C–Mo–C": [74, 75, 76, 96, 127, 129, 135], "C–Mo–N": [75, 99, 125, 134]}, "centre's_charge_e": {"intrinsic": 1.38, "Bader": 1.94}, "dipole_moment_D": 2.11, "highest_filled_level_eV": -6.75, "orbital_gap_eV": 4.61, "zero_point_energy_kJ_per_mol": 543.4, "entropy_at_298_K_J_per_mol_K": 460, "strongest_harmonic_infrared_bands_[cm⁻¹,km/mol]": [[508, 43], [1543, 41], [3023, 46], [3115, 47], [3193, 48]], "atoms_Å": "Mo 0.000 0.000 0.000; C -0.154 0.889 -1.915; H 0.771 1.484 -1.956; H -0.156 0.185 -2.746; H -1.000 1.570 -2.010; C 1.980 -0.676 -0.232; H 2.041 -1.325 -1.110; H 2.475 -1.154 0.609; H 2.496 0.268 -0.469; C -1.792 -0.870 -0.862; H -2.362 -1.543 -0.230; H -1.383 -1.441 -1.705; H -2.448 -0.095 -1.262; C -1.481 -0.067 1.611; H -2.091 0.826 1.439; H -0.943 0.027 2.556; H -2.131 -0.932 1.658; C 0.014 -2.057 0.755; H 0.534 -2.702 0.042; H -0.962 -2.483 0.971; H 0.603 -2.032 1.676; N 0.347 1.579 1.054; H 1.197 2.084 0.832; H -0.142 1.993 1.829"}}, {"species": "CH4", "name": "methane", "formula": "CH4", "smiles": "C", "spin": "singlet"}], "run_times": ["search over shapes, conformers and spins, with the learned potential OrbMol-v2, 4 runs (4 to 25 atoms): 11 to 144 s each on 4 vCPUs (AMD EPYC, Intel Xeon).", "PBE0-D3(BJ) relaxations and vibrations, in the DFT code, 2 runs (24 to 25 atoms): 173 to 203 s each on 8 vCPUs (AMD EPYC).", "single points in four functionals, with PBE0's charges and bond orders, in the DFT code, 2 runs (24 to 25 atoms): 140 to 210 s each on 8 vCPUs (AMD EPYC).", "PBE0-D3(BJ) relaxations and vibrations, in the DFT code, 2 runs (4 to 5 atoms): 7 s each on 4 vCPUs (AMD EPYC).", "single points in four functionals, with PBE0's charges and bond orders, in the DFT code, 2 runs (4 to 5 atoms): 14 to 15 s each on 4 vCPUs (AMD EPYC).", "PBE0 single points without and with spin–orbit coupling, in the DFT code, 3 runs (24 to 29 atoms): 11 to 32 s each on 8 vCPUs (AMD EPYC).", "CCSD(T) in a triple-zeta basis, and MP2 in a quadruple-zeta one, in the DFT code, 2 runs (24 to 25 atoms): 473 to 487 s each on 32 vCPUs (AMD EPYC).", "PBE0 single points without and with spin–orbit coupling, in the DFT code, 2 runs (4 to 5 atoms): 3 s each on 4 vCPUs (AMD EPYC).", "CCSD(T) in a triple-zeta basis, and MP2 in a quadruple-zeta one, in the DFT code, 2 runs (4 to 5 atoms): 3 to 5 s each on 4 vCPUs (AMD EPYC).", "search for the saddle point, with the learned potential OrbMol-v2 (29 atoms): 816 s on 4 vCPUs (AMD EPYC).", "PBE0-D3(BJ) saddle search and vibrations, in the DFT code (29 atoms): 163 s on 16 vCPUs (AMD EPYC).", "single points in four functionals, with PBE0's charges and bond orders, in the DFT code (29 atoms): 236 s on 16 vCPUs (AMD EPYC).", "CCSD(T) in a triple-zeta basis, and MP2 in a quadruple-zeta one, in the DFT code (29 atoms): 37 s on one H200."]}